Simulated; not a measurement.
{"material": "amorphous Zn₄₀In₃₄Sn₂₆ oxide", "family": "amorphous oxide semiconductors", "design": {"base": "In", "second": "Sn", "second_percent": 26, "third": "Zn", "third_percent": 40, "fourth": null, "fourth_percent": 0}, "nominal_atomic_percent": {"In": 13.99, "O": 58.85, "Sn": 10.7, "Zn": 16.46}, "method": "One cell of this glass, which learned potentials quenched from the melt and DFT then relaxed. One cell's values scatter about the glass's. Springs kept the hot anions from pairing. So fast a quench leaves more disorder than a real glass has, and the composition may really crystallise or unmix. VASP then calculated the cells in r²SCAN+rVV10 at one k-point, without spin. A cell counts as relaxed if no force is over 0.15 eV/Å. A learned potential proposes how the ions follow a strain or a field, and directions in which it slides are pinned. That can leave one cell's modulus a fifth too high. The moduli are Voigt's averages, an upper bound. Neighbours are counted within 1.32 times the cation's usual distance to its three nearest anions, and their means are over the cations. The mean bond length averages each kind of bond's median. The formation energy is from the elements' crystals and molecules, whose runs had their own cutoff and k-meshes, with no correction. The electrons' responses are plain r²SCAN's. The spectrum is of independent electrons on a finer mesh, with the empty bands raised by HSE06's shift. Tauc's line is fitted where α is 30,000 to 200,000 per cm, and no gap is given where it ends well below the cells' lowest transitions. The index is at 633 nm, from ε∞ in a finite field, with that spectrum's dispersion.", "check_against_measurements": {"summary": "Against measurements on dense films and bulk glasses of oxides and oxynitrides, this method's mean error, and its root-mean-square error in a change, were: density 1% low and 5% (45 cases); Young's modulus 18% low and 21% (29 cases); index 1% high and 3% (34 cases); dielectric constant κ 3% low and 37% (76 cases); Tauc gap 13% low and 23% (31 cases, and 1 with no value). Over amorphous materials of all sorts, they were 1% high and 2% for 50 bond lengths, and 1% high and 13% for 53 coordination numbers. No formation energy or thermal conductivity was compared.", "properties": {"density": {"bar": "met", "least_change_taken_as_resolved": "12%"}, "Young's modulus": {"bar": "missed, with an error in a change of 21% (23% among films), against a bar of 11% and 64% for predicting no change", "least_change_taken_as_resolved": "26%"}, "refractive index": {"bar": "missed, with an error in a change of 4.1% among films, against a bar of 3.5% and 19% for predicting no change", "least_change_taken_as_resolved": "7%"}, "dielectric constant κ": {"bar": "missed, with an error in a change of 37% (45% among films), against a bar of 15% and 90% for predicting no change", "least_change_taken_as_resolved": "57%"}, "mean bond length": {"bar": "missed, with an error in a change of 2.7% among films, against a bar of 2% and 22% for predicting no change", "least_change_taken_as_resolved": "4%"}, "mean coordination number": {"bar": "missed, with an error in a change of 13% (15% among films), against a bar of 10% and 69% for predicting no change", "least_change_taken_as_resolved": "17%"}}}, "atoms_in_the_cell": {"In": 14, "O": 59, "Sn": 11, "Zn": 16}, "density_g_per_cm3": 6.32, "youngs_modulus_gpa": 113.023, "mean_coordination": 5.171, "mean_bond_length_angstrom": 2.084, "formation_energy_ev_per_atom": -1.681, "bulk_modulus_gpa": 110.639, "shear_modulus_gpa": 42.498, "failures": [], "structure_from_the_learned_potential": {"cubic_cell_side_angstrom": 10.87, "positions_angstrom": {"In": [[5.591, 9.106, 9.034], [7.129, 6.381, 3.724], [10.197, 10.751, 8.679], [7.992, 9.33, 0.881], [2.304, 9.289, 8.102], [1.317, 3.591, 5.305], [7.415, 1.559, 8.676], [4.548, 0.897, 5.793], [1.457, 6.023, 8.934], [2.29, 7.436, 0.832], [2.33, 2.084, 2.603], [2.925, 0.744, 10.339], [1.34, 10.846, 5.088], [10.593, 7.84, 3.363]], "O": [[1.789, 0.029, 2.913], [1.316, 0.029, 9.194], [7.661, 9.853, 4.818], [2.88, 0.021, 6.683], [7.585, 4.652, 4.67], [4.734, 7.338, 7.928], [5.003, 5.808, 3.141], [9.618, 1.481, 2.139], [10.413, 5.535, 8.53], [4.922, 3.842, 10.124], [6.27, 8.431, 0.141], [6.859, 5.783, 1.403], [8.652, 0.402, 7.356], [10.046, 7.059, 5.265], [1.666, 5.259, 0.051], [7.421, 8.376, 8.267], [6.3, 2.986, 1.844], [2.454, 1.869, 4.782], [1.319, 1.394, 0.765], [0.461, 2.399, 6.906], [1.891, 7.406, 7.179], [1.142, 8.813, 4.535], [3.676, 8.451, 2.126], [7.869, 1.889, 4.843], [0.705, 8.799, 1.367], [8.099, 5.8, 7.322], [1.651, 7.917, 9.791], [7.152, 0.068, 2.001], [9.681, 2.056, 9.322], [3.093, 2.212, 8.839], [9.097, 6.556, 2.721], [10.041, 3.754, 5.108], [3.76, 9.866, 9.497], [8.193, 5.172, 9.949], [8.186, 3.097, 7.25], [0.431, 10.066, 6.883], [4.036, 7.763, 5.117], [10.132, 8.441, 8.464], [0.913, 3.551, 3.148], [9.488, 9.674, 2.596], [7.439, 2.5, 10.555], [4.194, 0.89, 1.16], [2.628, 5.191, 5.215], [5.125, 2.71, 4.778], [1.571, 6.5, 2.663], [5.333, 4.788, 6.837], [6.759, 7.415, 5.49], [9.782, 4.117, 1.338], [10.228, 0.744, 4.669], [2.911, 4.938, 7.928], [9.721, 10.338, 10.797], [4.074, 6.459, 0.286], [5.663, 2.17, 7.413], [3.403, 3.807, 2.132], [9.106, 7.553, 10.836], [4.654, 10.498, 4.098], [5.699, 10.049, 6.677], [6.474, 0.14, 9.957], [6.453, 8.237, 2.909]], "Sn": [[8.785, 5.801, 0.913], [8.845, 6.925, 8.766], [0.149, 10.778, 1.59], [4.39, 3.604, 8.255], [9.504, 1.968, 6.108], [6.631, 3.397, 5.865], [8.456, 0.324, 3.602], [6.167, 1.314, 0.795], [5.741, 8.983, 4.824], [5.349, 7.264, 1.532], [3.569, 6.401, 6.561]], "Zn": [[10.78, 8.567, 10.401], [7.706, 9.626, 6.751], [9.167, 5.456, 5.728], [0.839, 4.779, 1.686], [0.116, 8.188, 6.437], [1.798, 1.347, 7.716], [6.389, 6.64, 7.206], [3.733, 10.342, 2.44], [5.174, 3.747, 3.116], [9.833, 3.214, 3.2], [9.376, 3.927, 8.743], [9.381, 2.347, 0.333], [6.545, 4.216, 0.201], [3.515, 4.587, 0.336], [2.691, 8.038, 3.817], [3.1, 5.398, 3.364]]}}, "structure_relaxed_by_dft": {"cubic_cell_side_angstrom": 10.881, "positions_angstrom": {"In": [[5.61, 9.093, 9.021], [7.124, 6.394, 3.732], [10.229, 10.784, 8.672], [7.96, 9.45, 0.701], [2.336, 9.291, 8.123], [1.3, 3.594, 5.314], [7.425, 1.533, 8.682], [4.558, 0.882, 5.824], [1.467, 6.03, 8.949], [2.288, 7.441, 0.843], [2.318, 2.091, 2.615], [2.923, 0.763, 10.351], [1.339, 10.849, 5.082], [10.589, 7.869, 3.361]], "O": [[1.796, 0.034, 2.911], [1.337, 0.013, 9.206], [7.678, 9.851, 4.82], [2.887, 10.87, 6.677], [7.574, 4.651, 4.666], [4.746, 7.323, 7.947], [4.986, 5.81, 3.164], [9.619, 1.494, 2.119], [10.425, 5.538, 8.622], [4.903, 3.821, 10.152], [6.263, 8.399, 0.123], [6.847, 5.799, 1.425], [8.663, 0.394, 7.357], [10.05, 7.083, 5.266], [1.659, 5.283, 0.065], [7.445, 8.368, 8.275], [6.343, 3.007, 1.866], [2.438, 1.876, 4.797], [1.326, 1.405, 0.766], [0.445, 2.392, 6.915], [1.897, 7.411, 7.192], [1.145, 8.82, 4.535], [3.672, 8.472, 2.122], [7.866, 1.872, 4.84], [0.722, 8.824, 1.345], [8.15, 5.788, 7.332], [1.693, 7.931, 9.798], [7.158, 0.068, 2.005], [9.662, 2.06, 9.33], [3.09, 2.206, 8.826], [9.099, 6.566, 2.734], [10.038, 3.752, 5.107], [3.813, 9.927, 9.485], [8.154, 5.208, 9.967], [8.185, 3.085, 7.25], [0.424, 10.101, 6.88], [4.042, 7.772, 5.141], [10.162, 8.45, 8.459], [0.905, 3.561, 3.147], [9.519, 9.699, 2.582], [7.398, 2.52, 10.53], [4.219, 0.894, 1.146], [2.615, 5.193, 5.226], [5.12, 2.696, 4.796], [1.554, 6.516, 2.675], [5.358, 4.77, 6.861], [6.773, 7.41, 5.518], [9.762, 4.148, 1.326], [10.239, 0.749, 4.658], [2.917, 4.936, 7.939], [9.76, 10.363, 10.775], [4.07, 6.443, 0.317], [5.669, 2.146, 7.447], [3.419, 3.787, 2.152], [9.119, 7.589, 10.839], [4.653, 10.503, 4.125], [5.723, 10.049, 6.705], [6.645, 0.049, 10.047], [6.413, 8.247, 2.947]], "Sn": [[8.766, 5.848, 0.915], [8.869, 6.935, 8.78], [0.152, 10.794, 1.581], [4.395, 3.598, 8.272], [9.507, 1.96, 6.105], [6.64, 3.383, 5.867], [8.471, 0.306, 3.592], [6.185, 1.34, 0.818], [5.754, 8.986, 4.846], [5.343, 7.281, 1.546], [3.57, 6.402, 6.569]], "Zn": [[10.816, 8.579, 10.394], [7.745, 9.614, 6.753], [9.174, 5.469, 5.701], [0.801, 4.8, 1.692], [0.12, 8.208, 6.442], [1.8, 1.33, 7.695], [6.415, 6.606, 7.224], [3.752, 10.365, 2.45], [5.195, 3.761, 3.131], [9.827, 3.224, 3.19], [9.342, 3.945, 8.744], [9.371, 2.376, 0.326], [6.534, 4.249, 0.192], [3.5, 4.578, 0.36], [2.702, 8.044, 3.826], [3.081, 5.389, 3.368]]}}, "run_times": ["melt and quench on the learned potential PET-MAD-S 1.6 (with VASP's single points, to correct its pressure), 6 runs (97 to 102 atoms): 2,418 to 6,190 s each on 16 vCPUs (AMD EPYC, Intel Xeon).", "r²SCAN+rVV10 relaxation in VASP, 6 runs (97 to 102 atoms): 801 to 2,962 s each on 16 vCPUs (AMD EPYC).", "r²SCAN response to a field in VASP, 4 runs (97 to 102 atoms): 2,385 to 2,827 s each on 16 vCPUs (AMD EPYC).", "r²SCAN+rVV10 force constants in VASP, 4 runs (97 to 102 atoms): 1,295 to 2,455 s each on 16 vCPUs (AMD EPYC, Intel Xeon).", "r²SCAN+rVV10 elastic constants in VASP, 6 runs (97 to 102 atoms): 2,422 to 3,393 s each on 16 vCPUs (AMD EPYC, Intel Xeon).", "HSE06 levels in VASP, 4 runs (97 to 102 atoms): 228 to 365 s each on 16 vCPUs (AMD EPYC, Intel Xeon).", "r²SCAN optical spectrum in VASP, 4 runs (97 to 102 atoms): 1,410 to 2,788 s each on 16 vCPUs (AMD EPYC, Intel Xeon)."]}